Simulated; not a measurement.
{"formula": "C32H37BrO5", "space_group": "P1", "property": "refractive index and optical absorption", "method": {"name": "r²SCAN+rVV10 by independent particles, moved to HSE06's gap, without excitons, local fields, phonons or spin–orbit coupling", "program": "dft", "known_error": "In our tests on three crystals of molecules or rare-gas atoms the refractive index was 6 to 9% too high, partly because their relaxed cells are denser than the measured ones."}, "notes": ["Local fields, which are strong in a molecule or a molecular ion, would lower the index most along its bonds, and can halve the birefringence, though they hardly changed a carbonate's.", "The onsets rest on HSE06's gap, which is too narrow in such crystals, and leave out excitons, which lower a real edge and so take back much of that error, or reverse it. In our two tests, that gap lay 0.3 and 0.4 eV above the measured edge of absorption.", "Coordinates of k are in the reciprocal axes of the conventional cell.", "The remaining notes are on the crystal's structure and ground state.", "In a crystal of molecules, the gap in r²SCAN+rVV10 was typically 35 to 45% narrower than by G₀W₀ in our tests."], "caution": "Some of these results are doubtful; see the notes after them.", "values": {"refractive_index_at_long_wavelengths": 1.7, "electronic_permittivity": 2.89, "refractive_index_at_589_nm": 1.74, "refractive_index_at_589_nm_by_polarisation": {"at 43° from a": 1.61, "at 36° from c": 1.76, "at 38° from b": 1.83}, "birefringence_at_long_wavelengths": 0.191, "birefringence_at_589_nm": 0.224, "abbe_number": 26, "onset_of_direct_absorption_at_1_per_μm_eV": 3.86, "onset_above_band_gap_eV": 0.04, "onset_of_direct_absorption_at_10_per_μm_eV": 4.46, "direct_absorption_at_589_nm_per_μm": 0, "efficiency_of_an_ideal_solar_cell_0.5_μm_thick_by_direct_absorption_percent": 0.1}, "structure": {"cell": {"a": 5.858, "b": 9.603, "c": 12.104, "alpha": 90.29, "beta": 92.13, "gamma": 99.67}, "sites": [["C", "1a", 0, 0, 0], ["C", "1a", -0.0035, 0.4395, 0.2898], ["C", "1a", 0.0624, 0.3604, 0.3773], ["C", "1a", 0.0905, 0.3736, 0.8176], ["C", "1a", 0.1274, 0.4523, 0.1961], ["C", "1a", 0.2365, 0.9736, 0.0363], ["C", "1a", 0.2577, 0.296, 0.3748], ["C", "1a", 0.3229, 0.3875, 0.1909], ["C", "1a", 0.3276, 0.4614, 0.8041], ["C", "1a", 0.3532, 0.9086, 0.9456], ["C", "1a", 0.3693, 0.7715, 0.9424], ["C", "1a", 0.3879, 0.3105, 0.281], ["C", "1a", 0.439, 0.4169, 0.7004], ["C", "1a", 0.4456, 1.002, 0.8548], ["C", "1a", 0.4657, 0.3955, 0.0916], ["C", "1a", 0.4798, 0.7021, 0.8526], ["C", "1a", 0.4957, 0.4616, 0.9037], ["C", "1a", 0.5672, 0.67, 0.4523], ["C", "1a", 0.5721, 0.9449, 0.7695], ["C", "1a", 0.5939, 0.8065, 0.7704], ["C", "1a", 0.6223, 0.8122, 0.5096], ["C", "1a", 0.6473, 0.6063, 0.8999], ["C", "1a", 0.6706, 0.8514, 0.2969], ["C", "1a", 0.6922, 0.044, 0.6867], ["C", "1a", 0.7238, 0.7651, 0.1977], ["C", "1a", 0.7381, 0.7859, 0.4041], ["C", "1a", 0.7821, 0.0063, 0.2887], ["C", "1a", 0.8033, 0.8265, 0.603], ["C", "1a", 0.8868, 0.9794, 0.6382], ["C", "1a", 0.9257, 0.1219, 0.0124], ["C", "1a", 0.9917, 0.7822, 0.4343], ["C", "1a", 0.9982, 0.7558, 0.5593], ["H", "1a", -0.0189, 0.3863, 0.7446], ["H", "1a", 0.028, 0.982, 0.7005], ["H", "1a", 0.0364, 0.2129, 0.05], ["H", "1a", 0.0605, 0.7017, 0.3879], ["H", "1a", 0.0094, 0.4067, 0.8906], ["H", "1a", 0.0962, 0.8845, 0.4157], ["H", "1a", 0.073, 0.5095, 0.1258], ["H", "1a", 0.1062, 0.2625, 0.826], ["H", "1a", 0.1644, 0.7967, 0.601], ["H", "1a", 0.2227, 0.9011, 0.1065], ["H", "1a", 0.2957, 0.7005, 1.0064], ["H", "1a", 0.3064, 0.2356, 0.4445], ["H", "1a", 0.3431, 0.0733, 0.0639], ["H", "1a", 0.3339, 0.4379, 0.628], ["H", "1a", 0.3996, 0.6449, 0.4095], ["H", "1a", 0.4475, 0.3043, 0.704], ["H", "1a", 0.4818, 0.8468, 0.2969], ["H", "1a", 0.4903, 0.8789, 0.5097], ["H", "1a", 0.5401, 0.2607, 0.2758], ["H", "1a", 0.5689, 0.0679, 0.6218], ["H", "1a", 0.591, 0.3738, 0.901], ["H", "1a", 0.6128, 0.4772, 0.6924], ["H", "1a", 0.6263, 0.5806, 0.4914], ["H", "1a", 0.6313, 0.6564, 0.2013], ["H", "1a", 0.6733, 0.8118, 0.1205], ["H", "1a", 0.7213, 0.6417, 0.9813], ["H", "1a", 0.7132, 0.0553, 0.2164], ["H", "1a", 0.7514, 0.0654, 0.3627], ["H", "1a", 0.7596, 0.1448, 0.7279], ["H", "1a", 0.7891, 0.6039, 0.8445], ["H", "1a", 0.7533, 0.1374, 0.9863], ["H", "1a", 0.843, 0.4879, 0.2937], ["H", "1a", 0.9096, 0.7617, 0.196], ["H", "1a", 0.8861, 0.9104, 0.9613], ["H", "1a", 0.9576, 0.0386, 0.5668], ["H", "1a", 0.9694, 0.018, 0.2797], ["H", "1a", 0.9614, 0.6431, 0.5767], ["O", "1a", 0.2959, 0.6077, 0.7942], ["O", "1a", 0.3662, 0.4506, 0.0044], ["O", "1a", 0.4199, 0.1271, 0.8539], ["O", "1a", 0.6516, 0.3559, 0.0899], ["O", "1a", 0.7136, 0.7452, 0.6984], ["Br", "1a", 0.8758, 0.336, 0.5031]], "relaxed_in": "r²SCAN+rVV10", "starting_structure": "a measured one from the Crystallography Open Database"}, "ground_state": {"method": "r²SCAN+rVV10", "program": "dft", "energy_above_hull_meV_per_atom": 179, "magnetic_order": "none"}, "notes_on_the_results": {"notes": ["Every transition is moved up by 0.89 eV, which makes the least direct gap 3.86 eV, as in HSE06. The band gap in HSE06 is 3.82 eV, and without phonons nothing is absorbed between the two.", "The transition across r²SCAN+rVV10's least direct gap, at the zone-boundary point k = (0.5, 0, −0.5), is weak: its Kane energy 2|p|²/m is 0.06 eV, as a mean over polarisations. The first transition at that point whose mean Kane energy is 1 eV or more lies 1.93 eV higher.", "Some polarisation reaches 1 per μm at 3.86 eV, but from 4.22 to 4.40 eV none does, and only at 4.72 eV do they all. The first polarisation lies at 48° from c and the last at 35° from a, 86° apart. In between, the strongest absorption falls back to 0.03 per μm, at 4.38 eV.", "Up to 11 eV, the mean ε₂, smoothed by 0.1 eV, has peaks of 2.7 at 5.1 eV, 1.9 at 5.8 eV, 1.2 at 6.5 eV and 2.0 at 9.3 eV.", "A weaker band lies below the main absorption, and the onset at 1 per μm may be either's."]}, "run_times": {"this_property": ["HSE06 single point with band energies (75 atoms, 16 k-points, bands at 5 k-points): 64 s on 32 vCPUs (Intel Xeon).", "r²SCAN+rVV10 single point with independent-particle optics (75 atoms, 30 k-points, 271 bands, k·p interpolation between the k-points): 2.1 min on 16 vCPUs (Intel Xeon).", "r²SCAN+rVV10 single point with independent-particle optics (75 atoms, 30 k-points, 1 k-point for the optics, 102 empty bands): 99 s on 16 vCPUs (Intel Xeon).", "Together these used 95 vCPU-minutes."]}}